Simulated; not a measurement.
{"formula": "Ba8Pd3P", "space_group": "R-3m", "property": "electric field gradients and quadrupole couplings", "method": {"name": "r²SCAN+rVV10", "program": "dft", "known_error": "In our tests on 74 crystals, 83 quadrupole couplings of various elements lay typically 10% from the measured ones, and within 25% four times in five, though small ones can be far off."}, "notes": ["The gradients are for atoms at rest. Vzz is the tensor's principal value of largest size. A coupling is the size of eQVzz/h, for the isotope's tabulated quadrupole moment Q (Stone, IAEA, INDC(NDS)-0833, 2021). A site's number counts its element's sites in the structure's order."], "caution": "Some of these results are doubtful; see the notes after them.", "structure": {"cell": {"a": 9.237, "c": 22.605}, "sites": [["Ba", "6c", 0, 0, 0.2441], ["Ba", "18h", 0.1657, 0.8343, 0.5746], ["Pd", "9d", 0.5, 0, 0.5], ["P", "3b", 0, 0, 0.5]], "relaxed_in": "r²SCAN+rVV10", "starting_structure": "a calculated one from the Alexandria database"}, "values": {"sites": {"Ba1": {"Vzz_1e21_V_per_m2": 0.37, "asymmetry": 0.0, "Vzz_axis": "along c", "isotope": "137Ba", "quadrupole_coupling_size_MHz": 2.14, "highest_NQR_line_MHz": 1.07}, "Ba2": {"Vzz_1e21_V_per_m2": -8.91, "asymmetry": 0.05, "Vzz_axis": "towards a neighbouring P", "isotope": "137Ba", "quadrupole_coupling_size_MHz": 50.9, "highest_NQR_line_MHz": 25.4}, "Pd": {"Vzz_1e21_V_per_m2": null}, "P": {"Vzz_1e21_V_per_m2": 0.88, "asymmetry": 0.0}}}, "ground_state": {"method": "r²SCAN+rVV10", "program": "dft", "energy_above_hull_meV_per_atom": 44, "magnetic_order": "none"}, "notes_on_the_results": {"notes": ["In 10²¹ V/m², Vzz comes out as −1.33 (asymmetry 0.77) at Pd. That isn't given as a value, since it's what is left of large parts that cancel, on which our codes have disagreed.", "At Ba1, a coarser mesh of k-points changes the gradient by 10%.", "At P, a coarser mesh of k-points may change the gradient by up to a quarter, or by 0.04 × 10²¹ V/m² where it is small."]}, "run_times": {"this_property": ["r²SCAN+rVV10 single point with electric field gradients, 2 runs (12 atoms): 17 s (6×6×6 k-mesh) and 25 s (7×7×7 k-mesh) on 16 vCPUs (AMD EPYC)."]}}